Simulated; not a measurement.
{"formula": "CdSnP2", "space_group": "I-42d", "property": "point defect", "of": {"defect": "P vacancy"}, "method": {"name": "HSE06 supercell at one k-point, with the atoms held where r²SCAN+rVV10 left them after a search in PBEsol, and corrected for its size", "program": "VASP 6.6.1, with our DFT code for the band gap and the permittivities, and pydefect 0.10.1 for the correction", "known_error": "Seven anion vacancies' levels were 0.5 eV from measured ones on average."}, "notes": ["Charges from +3 to −1 were calculated, in a supercell of 48 atoms whose images lie 11.0 Å apart. There, at one mean-value k-point, away from Γ, VASP relaxed twelve defect structures with PBEsol, and then, with r²SCAN+rVV10, the best at each charge that the defect held. A relaxation stops, often at its first step in the second functional, once it is predicted to gain under 4 meV more in the first or 8 meV in the second, and that gain is counted. One that runs out of steps may have up to 50 meV left. The size correction (after Kumagai and Oba) uses a static permittivity of 13.2 to 13.4 by axis.", "VASP then ran HSE06 on three of the defect's structures and on the perfect cell, with the atoms held. Those are the states that were stable in r²SCAN or might become so, and the hybrid hasn't tested any other charge. The valence-band top is the perfect cell's highest level, moved by r²SCAN's step from its k-point to the true top, and the gap of 1.2 eV is HSE06's by our DFT code. These values leave out spin–orbit coupling, which hardly changes the ground state's gap."], "caution": "The crystal's structure or ground state is in some doubt; see the notes after the results.", "structure": {"cell": {"a": 5.91, "c": 11.553}, "sites": [["Cd", "4a", 0, 0, 0], ["Sn", "4b", 0, 0, 0.5], ["P", "8d", 0.2571, 0.25, 0.125]], "relaxed_in": "r²SCAN+rVV10", "starting_structure": "a calculated one from the Materials Project"}, "values": {"host_band_gap_eV": 1.2, "stable_charges": [1, 0, -1], "transition_levels": [{"charges": "+1/0", "above_valence_band_eV": 0.6, "below_conduction_band_eV": 0.6}, {"charges": "0/-1", "above_valence_band_eV": 0.87, "below_conduction_band_eV": 0.33}]}, "ground_state": {"method": "r²SCAN+rVV10", "program": "our DFT code", "energy_above_hull_meV_per_atom": 0, "magnetic_order": "none"}, "notes_on_the_results": {"notes": ["As the Fermi level rises through the gap, the defect's charge goes from +1 to 0, then −1. (+1/0) lies 0.60 eV above the valence-band top and 0.60 eV below the conduction-band bottom. (0/−1) lies 0.87 eV above the valence-band top and 0.33 eV below the conduction-band bottom.", "Counting from the valence-band top, the study from r²SCAN+rVV10's energies, in the same gap, has (+1/0) at 0.52 eV; (0/−1) at 0.82 eV.", "At a charge of +1, its 2 nearest Sn (at first 2.52 Å away) move about 0.3 Å inwards, and its 2 nearest Cd (at first 2.56 Å away) move about 0.4 Å outwards. At a charge of 0, with one unpaired electron and 67% of the atoms' spin on two Sn and two P, its 2 nearest Sn (at first 2.52 Å away) move about 0.35 Å inwards, and its 2 nearest Cd (at first 2.56 Å away) move about 0.35 Å outwards. At a charge of −1, its 2 nearest Sn (at first 2.52 Å away) move about 0.4 Å inwards, and its 2 nearest Cd (at first 2.56 Å away) move about 0.2 Å outwards.", "The remaining notes are on the crystal's structure and ground state.", "At its size, the gap in r²SCAN+rVV10 is typically 20 to 40% too narrow, by our tests, and can be under half the real one."]}, "run_times": {"this_property": ["Our DFT code, r²SCAN single point, 2 runs (8 atoms): 8 s (75 k-points) and 13 s (200 k-points) on 4 vCPUs (AMD EPYC).", "Our DFT code, r²SCAN single point with band energies, 3 runs (8 atoms): from 8 s (5×5×5 k-mesh, bands at 4 k-points) to 20 s (147 k-points, bands at 70 k-points) on 4 vCPUs (AMD EPYC), summing to 37 s.", "Our DFT code, HSE06 single point (8 atoms, 75 k-points): 27 s on 16 vCPUs (AMD EPYC).", "Our DFT code, r²SCAN DFPT Γ-point phonons, permittivity and Born charges with their ground state (8 atoms, 147 k-points, 147-point k-mesh for the density and further k-points of its own for the field's response): 46 s on 16 vCPUs (AMD EPYC).", "pydefect, finite-size charge corrections, 13 runs: 2 to 3 s each on 4 vCPUs (AMD EPYC), summing to 29 s.", "Its runs, timed or not, include those on the perfect crystal, and the semilocal search for the defect's structures."]}}